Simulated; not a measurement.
{"formula": "MgSnN2", "space_group": "Pna2_1", "property": "band gap under pressure", "method": {"name": "r²SCAN, from cells of slightly less and more volume with the shape and atoms relaxed, at 0 K", "program": "dft", "known_error": "In our tests of r²SCAN on nine mostly stiff crystals without moments, the gap's dE/d ln V was on average 1.0 eV from the measured one and its dE/dP 7 meV per GPa, though a soft crystal's error per GPa can be many times that."}, "notes": ["The slopes leave out spin–orbit coupling, which can change them.", "The remaining notes are on the crystal's structure and ground state.", "The gap in r²SCAN is typically 20 to 30% too narrow, by our tests."], "structure": {"cell": {"a": 5.913, "b": 6.878, "c": 5.477}, "sites": [["Mg", "4a", 0.0831, 0.1245, 0], ["Sn", "4a", 0.0834, 0.6257, 0.0029], ["N", "4a", 0.0788, 0.622, 0.3821], ["N", "4a", 0.0852, 0.1276, 0.3844]], "relaxed_in": "r²SCAN", "starting_structure": "a calculated one from the Materials Project"}, "values": {"gap_slope_with_pressure_meV_per_GPa": 29.9, "gap_slope_with_log_volume_eV": -3.97, "least_direct_gap_slope_with_log_volume_eV": -3.97, "hydrostatic_bulk_modulus_GPa": 133}, "ground_state": {"method": "r²SCAN", "program": "dft", "energy_above_hull_meV_per_atom": 0, "band_gap_eV": 1.58, "band_gap_with_spin_orbit_eV": 1.58, "magnetic_order": "none"}, "notes_on_the_results": {"notes": ["With 2% less and more volume (steps of 0.02 in ln V), and the shape and atoms relaxed, the pressure changes by +2.77 and −2.54 GPa, which is a bulk modulus of 133 GPa. Each 1% of volume changes a by 0.30%, b by 0.34% and c by 0.36%.", "The r²SCAN gap changes by +80 meV when squeezed and by −79 meV when stretched, so dE/d ln V is −3.97 eV and dE/dP is 29.9 meV per GPa.", "The gap stays direct, so the least direct gap has nearly the same slope."]}, "run_times": {"this_property": ["r²SCAN relaxation in a fixed cell, 6 runs (16 atoms, 160 k-points): from 12 s (2 steps) to 45 s (5 steps) on 16 vCPUs (AMD EPYC), summing to 2.9 min.", "r²SCAN single point with band energies, 3 runs (16 atoms, 48 k-points, bands at 42 k-points): 20 to 24 s each on 4 vCPUs (AMD EPYC), summing to 66 s.", "Together these used 51 vCPU-minutes."]}}